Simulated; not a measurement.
{"film": "amorphous In–Zn oxide (In:Zn = 1:3)", "defect": "an oxygen vacancy", "series": "Oxygen vacancies in amorphous In–Zn oxide (In:Zn = 1:3), from site to site", "method": "Plane-wave PAW DFT in our DFT code, at the one k-point (¼, ¼, ¼) and at the film's own fixed lattice. r²SCAN found the structures, with the middle of a smooth cutoff at 330 eV in the searches and then at 540 eV. HSE06, DD-PBE0 and HISS are single points at those structures, at 510 eV. DD-PBE0 has 1/ε∞ = 0.252 of exact exchange, by the film's calculated ε∞, and HISS is a double range-separated hybrid. An even number of electrons was relaxed without spin, and then tested for a lower magnetic state in r²SCAN, but in the hybrids only at saddles with a narrow gap. \"HSE06, relaxed\" is no single point, but has each structure converged again in HSE06. At each charge DFT relaxed starting structures about the site, and for a full shell that stayed there a learned potential proposed more. The lowest form at the site was taken, which needn't be the lowest in the cell. Where hops were searched, it then settled, step by step, into any lower minimum that it reaches with its electrons kept, either over less than 0.2 eV or, if that minimum is no hop away, by a way no higher than its lowest hop. Values are for the settled form unless they say otherwise. A vacancy lies at that O site of the perfect film which is left over when all O are matched to those by the least movement, so it can move while trapped electrons stay on some of the same metals. An ionised one often settles at another site, and its main level then includes that move. Annealing, which wasn't done, would let an ionised one find lower sites and the glass close up further about it, and so raise its levels. A formation energy has the Fermi level at the conduction edge, counts O from ½O₂ and H from ½H₂ at rest, and has Kumagai and Oba's correction for a charge's images. A level (q/q′) is the Fermi level at which those charges tie. Levels are counted from the same method's conduction edge in the perfect cell, with its atoms at rest, so a negative one is in the gap and a positive one in the band. That edge is at Γ, from a 2×2×2 mesh. Electrons that spread over more than a quarter of the atoms are the band's, and give no value. Atoms' shares and charges, lengths and harmonic wavenumbers are r²SCAN's. A free energy adds the ideal gas and three modes for each atom that comes or goes, and no other change in the film's vibrations or edges. To see whether the glass itself had relaxed, each full shell's form was undone, with any missing O put back in the best of up to 25 holes. A form one hop away wasn't, and may include such a gain. It's the end of one of the lowest few hops, and others may end lower. In, Ga and Zn count as bonded to O within 2.65, 2.35 and 2.5 Å, and to H within 2.45, 2.2 and 2.25. A bond to O is broken or made if it passes that by 0.15 Å on both sides. Coordinates are in Å from the O, the vacant site, the H or the middle of two H.", "film's_making": "The film is modelled by 7 cubic, periodic and stoichiometric cells of 153 atoms, with no surface and no hydrogen of their own. A learned potential cooled each from a melt, at 30 K/ps from 1,900 to 700 K, at no pressure. Most compositions were cooled more slowly, but those like this one then tend to crystallise. 3 more of this film's cells were dropped for beginning to crystallise. r²SCAN relaxed the cells to zero pressure, though a cube keeps a shear stress of about 1 GPa, and aged them: it put a vacancy (neutral, and +2) or a proton at each O, or a hydride beside each metal atom, relaxed, undid that and relaxed again, and kept any form that was over 0.04 eV lower with no O–O or metal–metal bond. A wider search can still find lower ones. A sputtered or ALD film isn't made so, and its structure may differ.", "known_errors": "At 34 sites r²SCAN's search was repeated with twice the effort and another seed. Of their 60 forms, 49 kept their energy within 0.05 eV. Seven came out lower, by up to 0.4 eV (about 30% of r²SCAN's gap), and four higher, by up to 0.75. Forms in five compositions were relaxed again in cells eight times as large, in r²SCAN at the lower cutoff and with no new search. Some bare vacancies then gave their electrons to the band, and fell by 0.4 to 1.5 eV (30% of r²SCAN's gap or more), so the small cell can hold forms that a film wouldn't. They were all three neutral ones whose filled level lay within 0.3 eV of the conduction edge, three of 13 from there to 0.7, and seven of nine at +1 within 0.6, but none of 13 deeper forms. With electrons kept at the defect, 39 levels moved by 0.05 eV (root mean square; 4% of that gap), and 81 formation energies by 0.06, but 20 others, in which more than five atoms move over 0.5 Å, by 0.18 (15%). At the same structures, 16 r²SCAN levels differed in VASP by 0.04 eV, and 40 formation energies by 0.07 (root mean squares; 3 and 5% of the gap). From each method's conduction edge, 29 levels lay on average 0.57 eV higher in r²SCAN than in the RPA with G₀W₀'s edge, and 0.40 higher in HSE06 (19 and 14% of G₀W₀'s gap). DD-PBE0's and HISS's differed from the RPA's by 2 and 5% of it (root mean squares), though their gaps are 17% wider. Where the ionised vacancy barely stays at its site, how far it settles depends on the search. ", "lab_check": "We found no measured thermodynamic level or formation energy of this defect in an amorphous film, so those and their trends with composition are unchecked. In crystalline ZnO, each method makes the vacancy deep, with no stable +1 charge, as is observed. Its filled level's depth there was 32% (1.0 eV) less than its absorption peak's energy in HSE06, which misses our bar of 0.8 eV, and 9 to 11% less in DD-PBE0 and HISS. With no bar set, 53 neutral vacancies' filled levels in amorphous InGaZnO₄ were compared with the mean optical depths of states in two sorts of transistor, which were put down to vacancies only by comparison with DFT. On average HSE06's were 17 and 31% too shallow, DD-PBE0's 36 and 13% too deep, and HISS's within 15%. HSE06's gap of amorphous InGaZnO₄ is 21% under measured ones, and DD-PBE0's and HISS's are 8 to 9% over.", "cell": {"atoms": "In18 Zn54 O81", "side_Å": 12.4, "film's_density_g/cm³": 6.03}, "site": "cell 5, site 72 (Zn4), an O that was chosen at random, apart from its cell's others", "that_O_in_the_perfect_film": {"its_metals_(and_how_many_O_each_has)": "Zn at 1.96 Å (4 O), Zn at 1.96 Å (4 O), Zn at 2.00 Å (4 O), Zn at 2.05 Å (4 O)", "Bader_charge_e": -1.28, "electron's_potential_energy_over_the_mean_at_O_eV": -0.13, "atoms_within_3.5_Å_xyz": "O 0.00 0.00 0.00; Zn 1.36 -0.23 1.39; Zn -1.88 0.26 0.52; Zn 0.84 1.37 -1.19; Zn 0.48 -1.74 -0.97; O 1.09 -0.73 -2.54; O 1.90 -2.37 0.21; O 1.02 3.03 0.03; O -2.33 -1.19 1.96; O -3.09 0.78 -0.96; O 0.93 -1.33 2.96; O -0.25 1.87 -2.83; O 3.35 0.03 0.86; O -2.37 1.70 1.89; O 1.83 1.26 2.70"}, "cell's_gap_eV": {"r²SCAN": 1.01, "HSE06": 2.14, "DD-PBE0": 2.84, "HISS": 3.02, "HSE06, relaxed": 2.17}, "calculated_static_permittivity_in_the_correction": 13.3, "charges": [{"charge": "+2", "starting_structures": "28, of which 6 went to another place or bonding", "film's_change": {"furthest_move": "Zn by 0.79 Å", "move_over_0.5_Å": "4 Zn and 1 O", "bonds_broken": "1 In–O and 1 Zn–O", "bonds_made": "1 In–O and 1 Zn–O"}, "atoms_within_3.5_Å_xyz": "Zn 1.04 1.40 -1.42; Zn 1.78 -0.58 1.47; O 1.07 -0.59 -2.22; Zn -2.45 0.16 0.65; Zn 0.78 -2.35 -1.32; O 1.85 -2.15 0.28; O 1.02 2.87 -0.05; O -2.34 -1.20 2.01; O 1.91 1.13 2.51; O -3.12 0.81 -0.98; O -0.22 1.87 -2.88; O 0.92 -1.37 3.03", "formation_energy_eV": {"r²SCAN": 3.61, "HSE06": 3.92, "DD-PBE0": 4.56, "HISS": 4.98, "HSE06, relaxed": 3.96}, "of_which_the_images'_correction_in_r²SCAN_eV": 0.43, "a_lower_form_one_hop_away": {"hop": "the vacancy moves", "barrier_in_r²SCAN_eV": 0.63, "formation_energy_eV": {"r²SCAN": 2.37, "HSE06": 2.63, "DD-PBE0": 3.27, "HISS": 3.71, "HSE06, relaxed": 2.65}}}, {"charge": "+1", "starting_structures": "7, of which 5 gave electrons to the conduction band", "trapped_electrons": {"of_the_highest_filled_level": "Zn with 3 O has 21% (and gains 0.36 e), Zn with 3 O has 9% (and gains 0.14 e), Zn with 4 O has 8% (and gains 0.13 e), Zn with 3 O has 6% (and gains 0.10 e)", "closest_of_those_metals": "Zn–Zn at 3.02 Å, against 3.08 in the perfect film"}, "film's_change": {"furthest_move": "O by 0.73 Å", "move_over_0.5_Å": "1 O and 1 Zn", "bonds_broken": "1 Zn–O"}, "trapped_electrons'_Kohn–Sham_level_eV": {"r²SCAN": -0.38, "HSE06": -0.87, "DD-PBE0": -1.53, "HISS": -1.34}, "formation_energy_eV": {"r²SCAN": 4.32, "HSE06": 4.49, "DD-PBE0": 4.82, "HISS": 5.27}, "of_which_the_images'_correction_in_r²SCAN_eV": 0.14}, {"charge": "0", "starting_structures": "35, of which 2 gave electrons to the conduction band", "trapped_electrons": {"of_the_highest_filled_level": "Zn with 3 O has 14% (and gains 0.40 e), Zn with 3 O has 13% (and gains 0.44 e), Zn with 3 O has 11% (and gains 0.33 e)", "closest_of_those_metals": "Zn–Zn at 2.48 Å, against 2.94 in the perfect film"}, "film's_change": {"furthest_move": "O by 0.91 Å", "move_over_0.5_Å": "2 O and 2 Zn", "bonds_broken": "1 In–O and 3 Zn–O", "bonds_made": "1 In–O and 1 Zn–O"}, "atoms_within_3.5_Å_xyz": "Zn 0.87 -0.42 1.31; Zn 0.25 -1.56 -0.81; Zn -1.78 0.18 0.53; Zn 0.98 1.36 -1.30; O 1.07 -0.52 -2.30; O 1.81 -2.03 0.30; O 1.73 1.10 2.32; O 1.01 2.97 -0.07; O -2.99 0.80 -0.96; O -2.39 -1.24 2.02; O 0.76 -1.38 3.00; O -0.22 1.90 -2.86; O -2.39 1.66 1.88", "trapped_electrons'_Kohn–Sham_level_eV": {"r²SCAN": -0.59, "HSE06": -1.19, "DD-PBE0": -1.86, "HISS": -1.68, "HSE06, relaxed": -1.17}, "formation_energy_eV": {"r²SCAN": 4.08, "HSE06": 3.91, "DD-PBE0": 3.93, "HISS": 4.34, "HSE06, relaxed": 3.9}}], "level_(+2/0)_from_the_conduction_edge_eV": {"r²SCAN": 0.23, "HSE06": -0.01, "DD-PBE0": -0.32, "HISS": -0.32, "HSE06, relaxed": -0.03}, "that_level_with_the_lower_forms_one_hop_away_eV": {"r²SCAN": 0.85, "HSE06": 0.64, "DD-PBE0": 0.33, "HISS": 0.31, "HSE06, relaxed": 0.62}, "stable_charge_at_the_conduction_edge,_before_any_hop": {"r²SCAN": "+2", "HSE06": "0", "DD-PBE0": "0", "HISS": "0", "HSE06, relaxed": "0"}, "those_methods_agree_on_it": false, "levels_with_every_charge_at_the_chosen_site_eV": {"(+2/+1)": {"r²SCAN": 0.71, "HSE06": 0.57, "DD-PBE0": 0.26, "HISS": 0.29}, "(+1/0)": {"r²SCAN": -0.24, "HSE06": -0.58, "DD-PBE0": -0.89, "HISS": -0.93}}, "correlation_energy_U_there,_the_second_electron's_level_less_the_first's_eV": {"r²SCAN": -0.95, "HSE06": -1.15, "DD-PBE0": -1.15, "HISS": -1.22}, "notes": ["At charge +1, in relaxed HSE06, the electrons lie in the conduction band, so there is no value.", "At charge +1, in r²SCAN, the highest filled level lies over the conduction edge or within 0.6 eV of it, so in a larger cell the band may take its electrons.", "At charge +1, the program warns of gap_may_close in relaxed HSE06.", "At charge +1, relaxing in HSE06 led to another structure, with a move of 0.8 Å, so that has no value.", "In HSE06, DD-PBE0, HISS and relaxed HSE06, the other charge is the stable one after that hop."], "note_on_the_runs": "A run of rough relaxations has up to four, with the time of all and the steps of the longest.", "run_times": ["rough r²SCAN relaxations of a search, in our DFT code, 35 runs (152 to 153 atoms): 42 to 711 s each on 8 vCPUs (AMD EPYC).", "relaxations with a learned potential, and not DFT, 2 runs (152 atoms): 4 to 5 s each on one shared H100.", "r²SCAN relaxation and single point, in our DFT code, 6 runs (152 to 153 atoms): 129 to 285 s each on 8 vCPUs (AMD EPYC).", "single points in HSE06, DD-PBE0, HISS, with the search for lower states, in our DFT code, 3 runs (152 to 153 atoms): 34 to 40 s each on one H200.", "HSE06 relaxation and single point, in our DFT code, 3 runs (152 to 153 atoms): 17 to 27 s each on one H200.", "rough r²SCAN relaxations of a search, in our DFT code, 4 runs (152 atoms): 158 to 246 s each on 4 vCPUs (AMD EPYC, Intel Xeon).", "single points in HSE06, DD-PBE0, HISS, with the search for lower states, in our DFT code (152 atoms): 3,601 s on 16 vCPUs (Intel Xeon).", "HSE06 relaxation and single point, in our DFT code (152 atoms): 3,573 s on 16 vCPUs (Intel Xeon).", "the molecule O₂ in each method, in our DFT code (2 atoms): 72 s on one H200.", "r²SCAN force constants by finite differences, in our DFT code (153 atoms): 135 s on 8 vCPUs (AMD EPYC).", "single points in r²SCAN, HSE06, DD-PBE0, HISS, with the search for lower states, in our DFT code (153 atoms): 93 s on one H200.", "single points in HSE06, with the search for lower states, in our DFT code (153 atoms): 32 s on one H200."]}